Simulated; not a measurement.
{"formula": "Cu2ZnGeTe4", "space_group": "I-4", "property": "point defect", "of": {"defect": "Zn vacancy"}, "method": {"name": "HSE06 supercell at one k-point, with the atoms held where r²SCAN+rVV10 left them after a search in PBEsol, and corrected for its size", "program": "VASP 6.6.1, with our DFT code for the band gap and the permittivities, our DFT code for the step to the valence-band top, and pydefect 0.10.1 for the correction", "known_error": "This sort of defect wasn't checked systematically, but donors' levels deeper than 0.1 eV were 0.3 eV from measured ones on average, and anion vacancies' 0.5 eV; those tests had no host whose gap r²SCAN closes. Any check of this hybrid's levels against measurement, here or in the notes, used r²SCAN's step from the supercell's highest filled level to the valence-band top. None was repeated with the hybrid's own step, which is used here. That step is calculated in our DFT code, and is taken to be the same in VASP."}, "notes": ["The remaining notes are on the crystal's structure and ground state.", "r²SCAN+rVV10 puts Cu's and Ag's filled d levels too high, so such a compound's gap is typically 0.6 to 1.1 eV too narrow, and can close."], "caution": "Some of these results are doubtful; see the notes after them.", "values": {"host_band_gap_eV": 0.55, "stable_charges": [0, -1, -2], "further_charges_may_be_stable": true, "transition_levels": [{"charges": "0/-1", "above_valence_band_eV": null, "below_conduction_band_eV": null}, {"charges": "-1/-2", "above_valence_band_eV": null, "below_conduction_band_eV": null}]}, "structure": {"cell": {"a": 5.991, "c": 11.923}, "sites": [["Cu", "2a", 0, 0, 0], ["Cu", "2c", 0, 0.5, 0.25], ["Zn", "2b", 0, 0, 0.5], ["Ge", "2d", 0, 0.5, 0.75], ["Te", "8g", 0.239, 0.2491, 0.1236]], "relaxed_in": "r²SCAN+rVV10", "starting_structure": "a calculated one from the Materials Project"}, "ground_state": {"method": "r²SCAN+rVV10", "program": "our DFT code", "energy_above_hull_meV_per_atom": 11, "magnetic_order": "none"}, "notes_on_the_results": {"notes": ["Charges from +2 to −2 were calculated, in a supercell of 48 atoms whose images lie 11.2 Å apart. There, at one mean-value k-point, away from Γ, VASP relaxed ten defect structures with PBEsol, and then, with r²SCAN+rVV10, the best at each charge that the defect held. A relaxation stops, often at its first step in the second functional, once it is predicted to gain under 4 meV more in the first or 8 meV in the second, and that gain is counted. One that runs out of steps may have up to 50 meV left. The size correction (after Kumagai and Oba) uses a static permittivity of 14.5 to 14.8 by axis, from our DFT code's perturbation theory with r²SCAN. That functional gives this crystal a direct gap of only 0.22 eV, so the permittivity is a rough one, from a coarse k-mesh that avoids the points of high symmetry.", "VASP then ran HSE06 on two of the defect's structures and on the perfect cell, with the atoms held. Those are the states that were stable in r²SCAN or might become so, and the hybrid hasn't tested any other charge. The valence-band top is the perfect cell's highest level, moved by HSE06's own step from its k-point to the true top, and the gap of 0.5 eV is HSE06's by our DFT code. Spin–orbit coupling is left out, and may narrow that gap by up to a few tenths of an eV. The step from the perfect cell's highest filled level to the valence-band top is 0.21 eV, by two HSE06 runs in our DFT code on r²SCAN+rVV10's structures: the perfect supercell at its one k-point, and the crystal's own cell on a k-mesh. Having only one k-point shifts that level, usually downwards through the exact exchange, and counting the step from it cancels that error.", "A carrier is widely spread in the hybrid. In so small a cell its exchange with itself and the size correction then make its level too deep, so that isn't settled. In our tests such acceptors came out 0.15 to 0.35 eV deeper than measured.", "As the Fermi level rises through the gap, the defect's charge goes from 0 to −1, then −2. (0/−1) isn't settled: at a charge of 0, a further hole may well be held like the one before it, but this method can't show by how much. (−1/−2) isn't settled, and came out 0.29 eV above the valence-band top and 0.25 eV below the conduction-band bottom. It isn't known whether the defect can turn positive.", "Counting from the valence-band top, the study from r²SCAN+rVV10's energies, in the same gap, has (0/−1) shallow, about 0.021 eV from the valence-band top by a hydrogen-like model; (−1/−2) shallow, about 0.084 eV from the valence-band top by a hydrogen-like model.", "At a charge of −2, its 4 nearest Te (at first 2.62 Å away) move about 0.25 Å inwards. At a charge of −1, with one unpaired electron, its 4 nearest Te (at first 2.62 Å away) move about 0.3 Å inwards.", "At a charge of −1 a carrier has a wide orbital, which in so small a cell gains up to 0.10 eV too much by exchange with itself, so it may be bound that much less.", "At a charge of 0 or above, the vacancy's holes can bond the anions around it in many ways. So further starting structures brought those anions together, or moved one towards the empty site. The most promising new structures, if any, were also relaxed in r²SCAN+rVV10, and count where it finds them clearly lower. A still lower one isn't ruled out. That near the conduction-band bottom, and at so high a charge, (−1/−2) may not lie in the gap at all, given the error of the correction for the cell's size."]}, "run_times": {"this_property": ["Our DFT code, r²SCAN single point, 2 runs (8 atoms): 10 s (4×4×4 k-mesh) and 24 s (432 k-points) on 4 vCPUs (AMD EPYC).", "Our DFT code, r²SCAN single point with band energies (8 atoms, 200 k-points, bands at 162 k-points): 18 s on 16 vCPUs (AMD EPYC).", "Our DFT code, r²SCAN single point with band energies, 3 runs (8 atoms): from 11 s (5×5×5 k-mesh, bands at 4 k-points) to 15 s (200 k-points, bands at 3 k-points) on 4 vCPUs (AMD EPYC), summing to 41 s.", "Our DFT code, HSE06 single point with band energies, 2 runs (8 atoms, 75 k-points, bands at 3 k-points): 68 to 72 s each on 16 vCPUs (AMD EPYC).", "Our DFT code, HSE06 single point (8 atoms, 75 k-points): 43 s on 16 vCPUs (AMD EPYC).", "Our DFT code, r²SCAN DFPT permittivity and Born charges with their ground state (8 atoms, 4×4×4 k-mesh): 3.2 min on 16 vCPUs (AMD EPYC).", "Our DFT code, r²SCAN DFPT Γ-point phonons with their ground state (8 atoms, 4×4×4 k-mesh): 11 min on 16 vCPUs (AMD EPYC).", "pydefect, finite-size charge corrections, 7 runs: 2 to 3 s each on 4 vCPUs (AMD EPYC), summing to 16 s.", "Our DFT code, HSE06 single point of the perfect supercell for the step to the valence-band top (48 atoms, 1 k-point): 14 s on 16 vCPUs (Intel Xeon).", "Our DFT code, HSE06 single point with band edges for the step to the valence-band top (8 atoms, 125 k-points): 24 s on 16 vCPUs (Intel Xeon).", "Its runs, timed or not, include those on the perfect crystal, and the semilocal search for the defect's structures."]}}